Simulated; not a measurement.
{"formula": "Sr2PdZn4Ge3", "space_group": "P-4m2", "property": "plasma frequency and Fermi velocity", "method": {"name": "r²SCAN", "program": "The DFT code and BoltzTraP2 26.3.1", "known_error": "In our tests on 28 metals, its plasma frequencies missed the measured ones by 13% in the median and were mostly too high, most of all in the magnets Fe and FeSn, at 1.7 and 2.6 times the measured."}, "notes": ["BoltzTraP2 interpolated the bands from 660 irreducible k-points. The sums over the Fermi surface are at 300 K, without spin–orbit coupling. The plasma frequency is Drude's, unscreened. All electrons are taken to have one mean free path λ, which isn't calculated. Correlations that make electrons heavier are left out."], "values": {"plasma_frequency_eV": 3.69, "rms_fermi_velocity_1e5_m_per_s": 5.6, "resistivity_times_mean_free_path_1e-16_ohm_m2": 24.0, "lowest_plasma_frequency_eV": 2.7, "highest_plasma_frequency_eV": 4.1, "resistivity_times_mean_free_path_along_best_axis_1e-16_ohm_m2": 20.2, "resistivity_times_mean_free_path_along_worst_axis_1e-16_ohm_m2": 38.4}, "structure": {"cell": {"a": 4.335, "c": 10.575}, "sites": [["Sr", "2g", 0, 0.5, 0.2475], ["Pd", "1a", 0, 0, 0], ["Zn", "1c", 0.5, 0.5, 0.5], ["Zn", "1d", 0, 0, 0.5], ["Zn", "2g", 0, 0.5, 0.8731], ["Ge", "1b", 0.5, 0.5, 0], ["Ge", "2g", 0, 0.5, 0.6358]], "relaxed_in": "r²SCAN", "starting_structure": "a calculated one from the Alexandria database"}, "ground_state": {"method": "r²SCAN", "program": "dft", "energy_above_hull_meV_per_atom": 44, "magnetic_order": "none"}, "notes_on_the_results": {"notes": ["The plasma frequency is 4.10 eV in the ab plane and 2.70 along c, with a root mean square of 3.69. On their own k-mesh, these sums have 0.33 states per eV and atom at the Fermi level.", "The resistivity times λ is 20.2 × 10⁻¹⁶ Ω m² in the ab plane and 38.4 along c, with a harmonic mean of 24.0."]}, "run_times": {"this_property": ["r²SCAN single point with band energies (10 atoms, 256 k-points, bands at 50 k-points): 28 s on 4 vCPUs (AMD EPYC).", "r²SCAN single point with band energies, 6 runs (10 atoms, 256 k-points): from 14 s (bands at 115 k-points) to 32 s (bands at 320 k-points) on 16 vCPUs (AMD EPYC), summing to 2.4 min.", "BoltzTraP2, band interpolation and Boltzmann transport, 4 runs (10 atoms, 5 bands): from 6 s (50 irreducible k-points) to 8 s (660 irreducible k-points) on 4 vCPUs (AMD EPYC), summing to 28 s.", "Together these used 42 vCPU-minutes."]}}